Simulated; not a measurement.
{"film": "amorphous In–Ga oxide (In:Ga = 1:5)", "defect": "two H in an oxygen vacancy", "series": "Pairs of H in oxygen vacancies in amorphous In–Ga oxide (In:Ga = 1:5), from site to site", "method": "Plane-wave PAW DFT in our DFT code, at the one k-point (¼, ¼, ¼) and at the film's own fixed lattice. r²SCAN found the structures, with the middle of a smooth cutoff at 330 eV in the searches and then at 540 eV. HSE06, DD-PBE0 and HISS are single points at those structures, at 510 eV. DD-PBE0 has 1/ε∞ = 0.298 of exact exchange, by the film's calculated ε∞, and HISS is a double range-separated hybrid. An even number of electrons was relaxed without spin, and then tested for a lower magnetic state in r²SCAN, but in the hybrids only at saddles with a narrow gap. \"HSE06, relaxed\" is no single point, but has each structure converged again in HSE06. At each charge DFT relaxed starting structures about the site, and for a full shell that stayed there a learned potential proposed more. The lowest form at the site was taken, which needn't be the lowest in the cell. Where hops were searched, it then settled, step by step, into any lower minimum that it reaches with its electrons kept, either over less than 0.2 eV or, if that minimum is no hop away, by a way no higher than its lowest hop. Values are for the settled form unless they say otherwise. At charge 0 only forms with both H on metals were searched, and others may lie lower. At +2, which was searched less widely, the pair is H₂, or one H on metal with a hydroxyl near it. A formation energy has the Fermi level at the conduction edge, counts O from ½O₂ and H from ½H₂ at rest, and has Kumagai and Oba's correction for a charge's images. A level (q/q′) is the Fermi level at which those charges tie. Levels are counted from the same method's conduction edge in the perfect cell, with its atoms at rest, so a negative one is in the gap and a positive one in the band. That edge is at Γ, from a 2×2×2 mesh. Electrons that spread over more than a quarter of the atoms are the band's, and give no value. Atoms' shares and charges, lengths and harmonic wavenumbers are r²SCAN's. A free energy adds the ideal gas and three modes for each atom that comes or goes, and no other change in the film's vibrations or edges. To see whether the glass itself had relaxed, each full shell's form was undone, with any missing O put back in the best of up to 25 holes. A form one hop away wasn't, and may include such a gain. It's the end of one of the lowest few hops, and others may end lower. In, Ga and Zn count as bonded to O within 2.65, 2.35 and 2.5 Å, and to H within 2.45, 2.2 and 2.25. A bond to O is broken or made if it passes that by 0.15 Å on both sides. Coordinates are in Å from the O, the vacant site, the H or the middle of two H.", "film's_making": "The film is modelled by 8 cubic, periodic and stoichiometric cells of 180 atoms, with no surface and no hydrogen of their own. A learned potential cooled each from a melt, at 10 K/ps from 1,900 to 700 K, at no pressure. r²SCAN relaxed the cells to zero pressure, though a cube keeps a shear stress of about 1 GPa, and aged them: it put a vacancy (neutral, and +2) or a proton at each O, or a hydride beside each metal atom, relaxed, undid that and relaxed again, and kept any form that was over 0.04 eV lower with no O–O or metal–metal bond. A wider search can still find lower ones. A sputtered or ALD film isn't made so, and its structure may differ.", "known_errors": "At 34 sites r²SCAN's search was repeated with twice the effort and another seed. Of their 60 forms, 49 kept their energy within 0.05 eV. Seven came out lower, by up to 0.4 eV (about 30% of r²SCAN's gap), and four higher, by up to 0.75. Forms in five compositions were relaxed again in cells eight times as large, in r²SCAN at the lower cutoff and with no new search. Some bare vacancies then gave their electrons to the band, and fell by 0.4 to 1.5 eV (30% of r²SCAN's gap or more), so the small cell can hold forms that a film wouldn't. They were all three neutral ones whose filled level lay within 0.3 eV of the conduction edge, three of 13 from there to 0.7, and seven of nine at +1 within 0.6, but none of 13 deeper forms. With electrons kept at the defect, 39 levels moved by 0.05 eV (root mean square; 4% of that gap), and 81 formation energies by 0.06, but 20 others, in which more than five atoms move over 0.5 Å, by 0.18 (15%). At the same structures, 16 r²SCAN levels differed in VASP by 0.04 eV, and 40 formation energies by 0.07 (root mean squares; 3 and 5% of the gap). From each method's conduction edge, 29 levels lay on average 0.57 eV higher in r²SCAN than in the RPA with G₀W₀'s edge, and 0.40 higher in HSE06 (19 and 14% of G₀W₀'s gap). DD-PBE0's and HISS's differed from the RPA's by 2 and 5% of it (root mean squares), though their gaps are 17% wider.", "lab_check": "We found no measured thermodynamic level or formation energy of this defect in an amorphous film, so those and their trends with composition are unchecked. HSE06's gap of amorphous InGaZnO₄ is 21% under measured ones, and DD-PBE0's and HISS's are 8 to 9% over.", "cell": {"atoms": "In12 Ga60 O108", "side_Å": 13.06, "film's_density_g/cm³": 5.5}, "site": "cell 4, site 140 (Ga3), an O that was chosen at random, apart from its cell's others, but its defect then led to a lower form of the cell, in which it needn't be a typical one", "that_O_in_the_perfect_film": {"its_metals_(and_how_many_O_each_has)": "Ga at 1.87 Å (4 O), Ga at 1.89 Å (4 O), Ga at 1.91 Å (4 O)", "Bader_charge_e": -1.33, "electron's_potential_energy_over_the_mean_at_O_eV": -0.74, "atoms_within_3.5_Å_xyz": "O 0.00 0.00 0.00; Ga -0.25 0.61 1.74; Ga 1.18 0.11 -1.47; Ga -1.10 -1.48 -0.47; O 0.20 -0.98 -2.52; O 0.19 -2.78 -0.64; O 0.89 -0.43 2.79; O -0.16 2.42 1.77; O -1.86 -2.12 1.21; O -1.95 0.32 2.43; O -2.46 -1.08 -1.65; O 1.66 1.79 -2.04; O 2.86 -0.68 -1.27"}, "cell's_gap_eV": {"r²SCAN": 1.99, "HSE06": 3.1, "DD-PBE0": 4.28, "HISS": 4.1, "HSE06, relaxed": 3.04}, "calculated_static_permittivity_in_the_correction": 11.8, "charges": [{"charge": "+2", "starting_structures": "32", "hydrogen_is": "one H on metal and a hydroxyl", "hydrogen": [{"nearest_O_Å": 2.411, "its_metals": "Ga at 1.74 Å (4 O), Ga at 1.77 Å (4 O)", "other_H_Å": 4.137, "Bader_charge_e": -0.51}, {"nearest_O_Å": 0.998, "next_O_Å": 1.68, "between_those_O_Å": 2.66, "nearest_O's_metals": "Ga at 1.99 Å (5 O), Ga at 1.99 Å (4 O), Ga at 2.03 Å (5 O)", "other_H_Å": 4.137, "Bader_charge_e": 0.63}], "has_settled_at_another_O_site": {"its_metals_(and_how_many_O_each_has)": "Ga at 1.85 Å (4 O), Ga at 1.93 Å (5 O), Ga at 2.00 Å (5 O)", "Bader_charge_e": -1.32, "electron's_potential_energy_over_the_mean_at_O_eV": 0.36}, "from_the_chosen_site_Å": 1.23, "film's_change": {"furthest_move": "O by 3.00 Å", "move_over_0.5_Å": "6 O and 2 Ga", "bonds_broken": "1 In–O and 6 Ga–O", "bonds_made": "1 In–O and 8 Ga–O"}, "H's_wavenumbers_cm⁻¹": [3055, 1450, 1310, 1295, 957, 721], "of_which_the_images'_correction_in_r²SCAN_eV": 0.32, "to_add_for_a_free_energy_eV": {"note": "Those two gases can't be in equilibrium together. In H₂, water sets a far lower potential for O, which wasn't calculated."}}, {"charge": "+1", "starting_structures": "2, of which 1 trapped their charge elsewhere in the film and 1 gave electrons to the conduction band", "no_form": "r²SCAN found none here, and the hybrids weren't tried."}, {"charge": "0", "starting_structures": "37", "hydrogen_is": "two H on metals", "hydrogen": [{"nearest_O_Å": 2.683, "its_metals": "Ga at 1.68 Å (3 O), Ga at 1.68 Å (3 O)", "other_H_Å": 2.23, "Bader_charge_e": -0.47}, {"nearest_O_Å": 2.623, "its_metals": "Ga at 1.58 Å (3 O)", "other_H_Å": 2.23, "Bader_charge_e": -0.45}], "from_the_chosen_site_Å": 0.44, "film's_change": {"furthest_move": "O by 0.94 Å", "move_over_0.5_Å": "1 O"}, "atoms_within_3.5_Å_xyz": "H -1.10 -0.19 0.07; H 1.10 0.19 -0.07; Ga -0.78 0.37 1.62; Ga 1.16 -0.07 -1.63; Ga -1.58 -1.69 -0.53; O 0.41 -0.68 2.59; O -0.59 2.15 1.60; O -0.07 -1.05 -2.57; O -0.14 -2.81 -0.68; O 1.37 1.65 -2.30; O -2.46 0.12 2.36; O 2.85 -0.86 -1.71; O -2.28 -2.37 1.14; Ga 1.96 -1.64 2.37", "H's_wavenumbers_cm⁻¹": [1842, 1729, 1070, 805, 684, 601], "to_add_for_a_free_energy_eV": {"for its H, against 0.05 bar of H₂": {"100 °C": 0.65, "250 °C": 0.89}, "note": "Those two gases can't be in equilibrium together. In H₂, water sets a far lower potential for O, which wasn't calculated."}}], "stable_charge_at_the_conduction_edge,_before_any_hop": {"r²SCAN": "+2", "HSE06": "+2", "DD-PBE0": "0", "HISS": "0", "HSE06, relaxed": "+2"}, "those_methods_agree_on_it": false, "notes": ["Adding this defect and undoing it lowered the cell by 0.17 eV in r²SCAN, so the search began again from the lower cell, in which the chosen O may have moved, and all values are counted from that."], "note_on_the_runs": "A run of rough relaxations has up to four, with the time of all and the steps of the longest.", "run_times": ["rough r²SCAN relaxations of a search, in our DFT code, 41 runs (180 to 181 atoms): 100 to 3,916 s each on 4 vCPUs (AMD EPYC, Intel Xeon).", "relaxations with a learned potential, and not DFT, 4 runs (181 atoms): 7 to 8 s each on one shared H100.", "rough r²SCAN relaxations of a search, in our DFT code, 30 runs (180 to 181 atoms): 8 to 69 s each on one H100.", "r²SCAN relaxation and single point, in our DFT code, 3 runs (180 to 181 atoms): 13 to 16 s each on one H100.", "r²SCAN relaxation and single point, in our DFT code, 2 runs (180 to 181 atoms): 524 to 580 s each on 8 vCPUs (Intel Xeon).", "single points in HSE06, DD-PBE0, HISS, with the search for lower states, in our DFT code, 3 runs (180 to 181 atoms): 39 to 43 s each on one H100.", "HSE06 relaxation and single point, in our DFT code, 3 runs (180 to 181 atoms): 23 to 42 s each on one H100.", "r²SCAN force constants by finite differences, in our DFT code, 3 runs (180 to 181 atoms): 495 to 1,188 s each on 8 vCPUs (AMD EPYC 9755, Intel Xeon).", "the molecule O₂ in each method, in our DFT code (2 atoms): 52 s on one H200.", "the molecule H₂ in each method, in our DFT code (2 atoms): 52 s on one H200.", "rough r²SCAN relaxations of a search, in our DFT code (180 atoms): 13 s on one H200.", "single points in r²SCAN, HSE06, DD-PBE0, HISS, with the search for lower states, in our DFT code (180 atoms): 151 s on one H100.", "single points in HSE06, with the search for lower states, in our DFT code (180 atoms): 42 s on one H100.", "r²SCAN relaxation and single point, in our DFT code (180 atoms): 11 s on one H200."]}